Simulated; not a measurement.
{"formula": "Sc3MgPd4", "space_group": "I4/mmm", "property": "relaxed structure and formation energy", "method": {"name": "r²SCAN", "program": "dft", "known_error": "On alloys and other crystals with few anions or none in our tests, it missed measured formation enthalpies by 0.05 eV per atom and volumes by 1.5% on average. Its competing phases and elements may have used any of our builds. Put on one zero, their energies agreed within 0.13 meV per atom in nine of ten, but about one magnetic run in fifty ended in another state."}, "notes": ["A learned potential took the relaxation's first steps, and DFT finished it. No distortion of lower symmetry was looked for, except any that an order of spins or orbitals brings, so the crystal may be unstable against one.", "The hull is built from a list of measured and predicted phases of these elements, in the same method. Most of those were relaxed by a learned potential and then loosely by DFT, which in a few left the potential's cell as it was.", "In our tests the cohesive energies of 22 transition metals missed by 0.4 eV per atom on average, and a compound carries its elements' errors in proportion.", "The states at the Fermi level are averaged over about 0.1 eV.", "A label such as Sc1 counts that element's sites, in the structure's order.", "The formation energy is relative to hcp Sc (ferromagnetic in r²SCAN, unlike the real metal; the moments lower that metal by about 40 meV per Sc atom), hcp Mg and fcc Pd (ferromagnetic in r²SCAN, unlike the real metal; the moments lower that metal by about 10 meV per Pd atom)."], "values": {"formation_energy_eV_per_atom": -0.869, "energy_above_hull_meV_per_atom": 1, "cohesive_energy_eV_per_atom": 4.64, "band_gap_eV": 0.0, "states_at_fermi_level_per_eV_per_atom": 0.55, "unenhanced_sommerfeld_coefficient_mJ_per_K2_per_mol_of_atoms": 1.29, "density_g_per_cm3": 6.99, "volume_Å3_per_atom": 17.38, "magnetic_order": "none", "dimensions_of_bonding": 3, "is_polar": false, "nearest_neighbours_Å": {"Sc–Pd": 2.79, "Mg–Pd": 2.83}, "neighbours": {"Sc1": "8 Pd at 2.83 Å, 4 Mg at 3.26 Å and 2 Sc at 3.32 Å", "Sc2": "8 Pd (4 at 2.79 and 4 at 2.85 Å), 1 Mg at 3.22 Å and 5 Sc (4 at 3.26 and 1 at 3.32 Å)", "Mg": "8 Pd at 2.83 Å and 6 Sc (2 at 3.22 and 4 at 3.26 Å)", "Pd": "6 Sc (2 at 2.79, 2 at 2.83 and 2 at 2.85 Å), 2 Mg at 2.83 Å and 6 Pd (1 at 3.25, 4 at 3.26 and 1 at 3.29 Å)"}, "lowest_mixture_of_other_formulas": [{"formula": "Sc2MgPd3", "space_group": "P4/mmm", "share_of_atoms": 0.75, "formation_energy_eV_per_atom": -0.857, "structure_is_from": "Alexandria"}, {"formula": "ScPd", "space_group": "Pm-3m", "share_of_atoms": 0.25, "formation_energy_eV_per_atom": -0.908, "structure_is_from": "the Materials Project"}], "energy_above_that_mixture_meV_per_atom": 1}, "structure": {"cell": {"a": 4.61, "c": 13.086}, "sites": [["Sc", "2a", 0, 0, 0], ["Sc", "4e", 0, 0, 0.2536], ["Mg", "2b", 0, 0, 0.5], ["Pd", "8g", 0, 0.5, 0.1258]], "relaxed_in": "r²SCAN", "before_relaxation": {"source": "a calculated one from the Alexandria database", "space_group": "I4/mmm", "cell": {"a": 4.651, "c": 13.088}, "sites": [["Sc", "2a", 0, 0, 0], ["Sc", "4e", 0, 0, 0.2534], ["Mg", "2b", 0, 0, 0.5], ["Pd", "8g", 0, 0.5, 0.1258]]}}, "notes_on_the_results": {"notes": ["Another structure of this formula, one built by analogy with a form of Sc₃MgRh₄, in space group R-3m, lies 2 meV per atom below the crystal, which counts as a tie, and has nearly the same volume.", "The relaxed crystal is itself among the listed phases, one from Alexandria.", "No lower state came from starting with parallel or opposed spins."]}, "run_times": {"relaxation_and_ground_state": ["The learned potential PET-MAD, first guess at the structure, which DFT may not use (8 atoms): 12 s on 4 vCPUs (AMD EPYC).", "r²SCAN single point, 11 runs: from 7 s (8 atoms, 243 k-points, light settings) to 26 s (16 atoms, 128 k-points, spin-polarised, light settings) on 4 vCPUs, summing to 2.5 min.", "r²SCAN single point (16 atoms, 128 k-points, spin-polarised, light settings): 17 s on 16 vCPUs (AMD EPYC).", "r²SCAN relaxation (8 atoms, 256 k-points, 4 steps): 14 s on 4 vCPUs (AMD EPYC).", "r²SCAN single point with band energies (8 atoms, 288 k-points, bands at 153 k-points): 16 s on 4 vCPUs (AMD EPYC).", "Together these used 17 vCPU-minutes."]}}